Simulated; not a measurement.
{"formula": "Sc2Te", "space_group": "I4/mmm", "property": "magnetic ground state among collinear orders", "method": {"name": "r²SCAN", "program": "dft", "known_error": "On metals with no moment on V to Ni or in an f shell in our tests, it told rightly whether a magnet has a net moment or is an antiferromagnet in 4 of 7, gave moments to 7 of 18 that have no magnetic order, and made weak magnets' moments several times too large. Its competing phases and elements may have used any of our builds. Put on one zero, their energies agreed within 0.13 meV per atom in nine of ten, but about one magnetic run in fifty ended in another state."}, "notes": ["The moments are spins alone, and a site's is that within a sphere whose radius is about 0.4 of its atom's shortest bond.", "A label such as Sc1 counts that element's sites, in the structure's order.", "The values with spin–orbit coupling rest on a further run, with no atom moved and the spins started along c. All the others leave it out.", "r²SCAN can give a metal moments that are too large, or that the real one lacks, and can choose the wrong order."], "caution": "Some of these results are doubtful; see the notes after them.", "values": {"magnetic_order": "antiferromagnetic", "kind_of_order_is_decided_in_this_method": false, "net_moment_μB_per_formula_unit": 0.0, "site_moments_μB": {"Sc1": [0.43, -0.43]}, "with_spin_orbit": {"sizes_of_spin_moments_μB": {"Sc": {"from": 0.01, "to": 0.41}}}, "without_it_on_the_same_k_points": {"sizes_of_spin_moments_μB": {"Sc": {"from": 0.01, "to": 0.41}}}, "list_of_orders": [{"order": "the ground state's order (spins opposed in none of the Sc1–Sc1 pairs at 2.91 Å and all at 8.08 Å)", "energy_meV_per_magnetic_atom": -2.9}, {"order": "spins opposed in none of the Sc1–Sc1 pairs at 2.91 Å and half at 8.08 Å", "energy_meV_per_magnetic_atom": -2.5}, {"order": "parallel spins", "energy_meV_per_magnetic_atom": 0}, {"order": "spins opposed in 1/4 of the Sc1–Sc1 pairs at 2.91 Å and none at 8.08 Å", "energy_meV_per_magnetic_atom": 25}]}, "structure": {"cell": {"a": 4.111, "c": 16.159}, "sites": [["Sc", "4c", 0, 0.5, 0], ["Sc", "4e", 0, 0, 0.1806], ["Te", "4e", 0, 0, 0.3627]], "relaxed_in": "r²SCAN", "starting_structure": "a calculated one from the Alexandria database"}, "ground_state": {"method": "r²SCAN", "program": "dft", "energy_above_hull_meV_per_atom": 41}, "notes_on_the_results": {"notes": ["By their coarse meshes of k-points, the list's energies can be several meV off.", "The crystal lies 41 meV per atom above another structure of this formula, one from the Materials Project in space group Pnma.", "The magnetic order is undecided, since the lowest states are too close to rank with confidence. One of them has a net moment of 0.5 μB per formula unit, and the values are for another. Spins are parallel out to 6.50 Å, and opposed in all of the Sc1–Sc1 pairs at 8.08 Å and in none at 8.22 Å. The spins form alternating (001) layers, 8.1 Å apart.", "This is the lowest state found from 11 collinear starts. The list's distances and energies, per magnetic atom, are from rougher runs with fewer k-points, on the structure relaxed from parallel spins. With the full k-points, and relaxed only where that promised a gain, this state lies 2.7 meV per magnetic atom below parallel spins. Relaxing this order promised next to no gain, so its structure is the one to which the parallel start relaxed. The list leaves out further states, from +32 up. The atoms that count as magnetic here are half of the Sc."]}}